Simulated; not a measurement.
{"formula": "La2Co2Zn15", "space_group": "R-3m", "property": "electric field gradients and quadrupole couplings", "method": {"name": "r²SCAN", "program": "dft", "known_error": "In our tests on 74 crystals, none a known magnet or with a U, 83 quadrupole couplings lay typically 10% from the measured ones, but small ones can be far off, and in four salts with nearly degenerate d orbitals Fe's Mössbauer splittings were mostly 1.6 to 3 times too large."}, "notes": ["The gradients are those of the magnetic state, whose order, uneven filling of the orbitals or slight distortion can give a site a gradient or an asymmetry that the structure's symmetry forbids.", "The remaining notes are on the crystal's structure and ground state.", "r²SCAN puts the magnetic metals Cr, Fe and Co too low in energy beside many of their compounds, so one that has been made can seem unstable, most of all where that element is among its competing phases.", "r²SCAN can give a metal moments that are too large, or that the real one lacks, and can choose the wrong order."], "caution": "Some of these results are doubtful; see the notes after them.", "structure": {"cell": {"a": 8.95, "c": 13.067}, "sites": [["La", "6c", 0, 0, 0.3361], ["Co", "6c", 0, 0, 0.093], ["Zn", "9d", 0.5, 0, 0.5], ["Zn", "18f", 0.2787, 0, 0], ["Zn", "18h", 0.1648, 0.8352, 0.1792]], "relaxed_in": "r²SCAN", "starting_structure": "a calculated one from the Alexandria database"}, "values": {"sites": null}, "ground_state": {"method": "r²SCAN", "program": "dft", "energy_above_hull_meV_per_atom": 52, "magnetic_order": "antiferromagnetic"}, "notes_on_the_results": {"notes": ["The gradients are for atoms at rest. Vzz is the tensor's principal value of largest size, in 10²¹ V/m², and η its asymmetry. C_Q is the size of eQVzz/h, for ⁵⁹Co, which has spin 7/2 and Q = +420 mb (Stone, IAEA, INDC(NDS)-0833, 2021). A site's number counts its element's sites in the structure's order. None is given as a value, since a gradient at Co didn't settle.", "The gradient at Co didn't settle, since its Vzz of about +0.12 changes by 0.05 on a coarser mesh of k-points.", "Vzz at other sites: La −1.59, Zn1 +2.99, Zn2 +1.73 to +1.87, Zn3 −1.59 to −1.51 (with η = 0.82, so of unsure sign).", "At another element's site that isn't called unsure, a coarser mesh of k-points may change the gradient by up to a quarter, or by 0.04 × 10²¹ V/m² where it is small."]}, "run_times": {"this_property": ["r²SCAN single point with electric field gradients, 2 runs (38 atoms, spin-polarised): 1.9 min (96 k-points) and 3.5 min (192 k-points) on 16 vCPUs (Intel Xeon)."]}}